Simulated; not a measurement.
{"formula": "Zn3BeS4", "space_group": "R3m", "property": "shifts of the vibrations at Γ with pressure", "method": {"name": "harmonic modes at Γ, from force constants by perturbation theory in r²SCAN, in cells with 2% less and more volume, with the shape and atoms relaxed", "program": "The DFT code, with our own scripts for the modes and their slopes", "known_error": "In our tests on 14 insulators without moments, half of 62 measured slopes, all under 10 cm⁻¹ per GPa, were met within 0.4, and nine in ten within 1.1."}, "notes": ["A Grüneisen parameter is −d ln ν/d ln V, and a slope is that times the frequency over the bulk modulus, both at zero pressure and 0 K.", "In our tests, two codes' Grüneisen parameters differed by up to 0.15 for lines above 170 cm⁻¹, and mostly by up to 0.4 for those from 90 to 150, and none under 90 was compared. For a line near 90 cm⁻¹ that pressure softens fast, they were −5.9 and −4.4.", "Polar modes are taken at their transverse frequencies.", "The remaining notes are on the crystal's structure and ground state.", "The gap in r²SCAN is typically 20 to 30% too narrow, by our tests."], "structure": {"cell": {"a": 3.722, "c": 36.596}, "sites": [["Zn", "3a", 0, 0, 0], ["Zn", "3a", 0, 0, 0.247], ["Zn", "3a", 0, 0, 0.494], ["Be", "3a", 0, 0, 0.7466], ["S", "3a", 0, 0, 0.1837], ["S", "3a", 0, 0, 0.4303], ["S", "3a", 0, 0, 0.6895], ["S", "3a", 0, 0, 0.9367]], "relaxed_in": "r²SCAN", "starting_structure": "a calculated one from the Materials Project"}, "values": {"highest_mode_slope_cm-1_per_GPa": 6.8, "highest_mode_gruneisen_parameter": 0.95, "least_gruneisen_parameter_of_modes_from_50_cm-1": -1.0, "modes": [{"frequency_cm-1": 61, "symmetry": "E", "allowed_in": "Raman and infrared", "gruneisen_parameter": -0.5, "slope_cm-1_per_GPa": -0.4, "kinetic_energy_and_motion": "Zn 70%, S 29%"}, {"frequency_cm-1": 64, "symmetry": "E", "allowed_in": "Raman and infrared", "gruneisen_parameter": -1.0, "slope_cm-1_per_GPa": -0.8, "kinetic_energy_and_motion": "Zn 70%, S 29%"}, {"frequency_cm-1": 114, "symmetry": "E", "allowed_in": "Raman and infrared", "gruneisen_parameter": -0.2, "slope_cm-1_per_GPa": -0.3, "kinetic_energy_and_motion": "S 67%, Zn 18%, Be 15%"}, {"frequency_cm-1": 150, "symmetry": "A1", "allowed_in": "Raman and infrared", "gruneisen_parameter": 1.1, "slope_cm-1_per_GPa": 1.9, "kinetic_energy_and_motion": "Zn 80%, S 20%"}, {"frequency_cm-1": 170, "symmetry": "A1", "allowed_in": "Raman and infrared", "gruneisen_parameter": 1.12, "slope_cm-1_per_GPa": 2.3, "kinetic_energy_and_motion": "Zn 71%, S 26%"}, {"frequency_cm-1": 251, "symmetry": "A1", "allowed_in": "Raman and infrared", "gruneisen_parameter": 1.29, "slope_cm-1_per_GPa": 4.0, "kinetic_energy_and_motion": "S 48%, Zn 46%"}, {"frequency_cm-1": 291, "symmetry": "E", "allowed_in": "Raman and infrared", "gruneisen_parameter": 1.6, "slope_cm-1_per_GPa": 5.7, "kinetic_energy_and_motion": "S 69%, Zn 31%"}, {"frequency_cm-1": 297, "symmetry": "E", "allowed_in": "Raman and infrared", "gruneisen_parameter": 1.63, "slope_cm-1_per_GPa": 5.9, "kinetic_energy_and_motion": "S 73%, Zn 27%"}, {"frequency_cm-1": 306, "symmetry": "E", "allowed_in": "Raman and infrared", "gruneisen_parameter": 1.62, "slope_cm-1_per_GPa": 6.0, "kinetic_energy_and_motion": "S 75%, Zn 25%"}, {"frequency_cm-1": 318, "symmetry": "A1", "allowed_in": "Raman and infrared", "gruneisen_parameter": 1.47, "slope_cm-1_per_GPa": 5.7, "kinetic_energy_and_motion": "S 75%, Zn 22%"}, {"frequency_cm-1": 350, "symmetry": "A1", "allowed_in": "Raman and infrared", "gruneisen_parameter": 1.3, "slope_cm-1_per_GPa": 5.5, "kinetic_energy_and_motion": "S 94%"}, {"frequency_cm-1": 357, "symmetry": "A1", "allowed_in": "Raman and infrared", "gruneisen_parameter": 1.1, "slope_cm-1_per_GPa": 4.8, "kinetic_energy_and_motion": "S 83%, Zn 17%"}, {"frequency_cm-1": 392, "symmetry": "E", "allowed_in": "Raman and infrared", "gruneisen_parameter": 2.4, "slope_cm-1_per_GPa": 11.5, "kinetic_energy_and_motion": "Be 79%, S 20%; stretches Be–S"}, {"frequency_cm-1": 594, "symmetry": "A1", "allowed_in": "Raman and infrared", "gruneisen_parameter": 0.95, "slope_cm-1_per_GPa": 6.8, "kinetic_energy_and_motion": "Be 85%; stretches Be–S"}], "bulk_modulus_GPa": 82, "percent_change_of_axes_for_1_percent_of_volume": {"a": 0.35, "c": 0.3}}, "ground_state": {"method": "r²SCAN", "program": "dft", "energy_above_hull_meV_per_atom": 37, "magnetic_order": "none"}, "notes_on_the_results": {"notes": ["A separate calculation of its harmonic spectrum, by frozen waves, found no imaginary mode at its own wavevectors."]}, "run_times": {"this_property": ["r²SCAN relaxation in a fixed cell, 5 runs (8 atoms, 256 k-points): from 10 s (1 step) to 21 s (5 steps) on 4 vCPUs (AMD EPYC), summing to 72 s.", "r²SCAN DFPT Γ-point phonons with their ground state, 3 runs (8 atoms, 100 k-points): 9 to 24 s each on 16 vCPUs, summing to 43 s.", "Together these used 16 vCPU-minutes."]}}